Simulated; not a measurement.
{"formula": "Tm5Mg24", "space_group": "I-43m", "property": "electric field gradients and quadrupole couplings", "method": {"name": "r²SCAN", "program": "our DFT code", "known_error": "In our tests on 74 crystals, 83 quadrupole couplings of various elements lay typically 10% from the measured ones, and within 25% four times in five, though small ones can be far off."}, "notes": ["The gradients are for atoms at rest. Vzz is the tensor's principal value of largest size. A coupling is the size of eQVzz/h, for the isotope's tabulated quadrupole moment Q (Stone, IAEA, INDC(NDS)-0833, 2021). A site's number counts its element's sites in the structure's order.", "In our tests on five metals of lanthanides with 4f in the core, each relaxed in both codes, our DFT code's and VASP's gradients at atoms other than the lanthanide and Pt differed by up to a quarter, and small ones and their asymmetries by more.", "Any hyperfine field from the 4f moments of Tm is left out.", "The remaining notes are on the crystal's structure and ground state.", "Tm is calculated as trivalent, with its 4f electrons held in the core, so their moment and levels are left out. Its PAW file is pslibrary's, regenerated with an added f projector that was set by agreement with VASP."], "caution": "Some of these results are doubtful; see the notes after them.", "values": {"sites": {"Tm1": {"Vzz_1e21_V_per_m2": 0.0}, "Tm2": {"Vzz_1e21_V_per_m2": null}, "Mg1": {"Vzz_1e21_V_per_m2": -0.82, "asymmetry": 0.9, "Vzz_axis": "along ⟨111⟩", "isotope": "25Mg", "quadrupole_coupling_size_MHz": 3.92, "highest_NQR_line_MHz": 1.06}, "Mg2": {"Vzz_1e21_V_per_m2": -0.55, "asymmetry": 0.41, "Vzz_axis": "at 29° to its shortest bond (to Mg)", "isotope": "25Mg", "quadrupole_coupling_size_MHz": 2.63, "highest_NQR_line_MHz": 0.764}}}, "structure": {"cell": {"a": 11.168}, "sites": [["Tm", "2a", 0, 0, 0], ["Tm", "8c", 0.186, 0.186, 0.186], ["Mg", "24g", 0.0903, 0.0903, 0.719], ["Mg", "24g", 0.1437, 0.1437, 0.4668]], "relaxed_in": "r²SCAN", "starting_structure": "a measured one from the Crystallography Open Database"}, "ground_state": {"method": "r²SCAN", "program": "our DFT code", "energy_above_hull_meV_per_atom": 0, "magnetic_order_without_4f_moments": "none"}, "notes_on_the_results": {"notes": ["In 10²¹ V/m², Vzz comes out as +0.27 (asymmetry 0.00) at Tm2. That isn't given as a value, since the 4f electrons are frozen as a round shell, which leaves out their own gradient.", "Where the asymmetry is near 1, Vzz's sign and axis say little."]}, "run_times": {"this_property": ["Our DFT code, r²SCAN single point with electric field gradients, 2 runs (29 atoms): 15 s (5×5×5 k-mesh) and 29 s (6×6×6 k-mesh) on 16 vCPUs (AMD EPYC)."]}}